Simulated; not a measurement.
{"material": "amorphous SiO₂/largely crystalline HfO₂ with an oxide layer of 50% Ho and 50% Lu", "family": "dipole layers between amorphous silica and largely crystalline hafnia", "design": {"dopant": "Lu", "codopant": "Ho", "share": 50}, "added_cations_1e14_per_cm2": {"Ho": 3.63, "Lu": 3.63}, "method": "Learned potentials made this structure. NEP89 quenched the two films, and PET-MAD relaxed them, and then, with every mass set to 25 u, melted the middle of the stack at 5000 K, held it at 3200 K for 4.5 ps, cooled it to 1400 K in 9 ps and then to 100 K, and relaxed it. r²SCAN in our DFT code at 500 eV (PAW, Γ point, dipole correction) then relaxed it for up to 12 steps, towards 0.12 eV/Å. Atoms tagged 0 stayed where the potentials put them, and those tagged 2 moved as one body. The undoped stacks' and crystalline oxides' values were calculated beforehand in our DFT code, with the same PAW files. A threshold shift is the vacuum step of a blank, which is the same stack with a layer of HfO₂, less this stack's. The learned potential is poor for open 4f shells, so it melted Y in place of Ho, and only the DFT relaxation tells the two apart. There Ho is trivalent, with its 4f electrons held in the core, so their levels are left out of the gap.", "check_against_measurements": "This method missed its check: for six elements, differences between mean shifts were 0.32 V off, where 0.25 was allowed and predicting no change gives 0.44. That supports a large change's direction, and not its size. The other quantities are unchecked. No measured shift was compared for Ho. No measured shift was compared for Lu.", "limits": "There is no silicon channel, gate metal or fixed charge, and the layer was put at the interface by hand. The potentials have no explicit long-range electrostatics. PET-MAD's energies favour large dipoles more than r²SCAN's do, so it probably exaggerates differences between layers. The slab's free faces can set its gap. The melt's height is fixed by an assumed volume for each oxide, which the added thickness mostly repeats.", "note": "This is one small glass. Its step scatters from glass to glass by 0.6 to 1.2 V, depending on the layer, so only the mean of many is a prediction. A state's shares are as our DFT code divides it among the atoms, and another division would give other shares.", "caution": "Some of these results are doubtful; see the notes after them.", "zero_of_the_shifts": "The blank only adds HfO₂ to HfO₂, which should shift nothing, yet its vacuum step lies 0.26 ± 0.05 V from that of the stack with no layer, for an unknown cause. So the zero of these shifts is unsure by about that much, and those from the blank were mostly more negative than the measured ones. This layer's mean shift is negative from the blank and positive from the stack with no layer, so the calculation doesn't show which way it moves a threshold.", "threshold_shift_of_all_cells_V": {"mean": -0.219, "standard_error": 0.072, "cells": 128, "mean_from_the_stack_with_no_layer": 0.046}, "r2SCAN": {"vacuum_step_hafnia_less_silica_eV": -0.613, "slab_gap_eV": 3.974, "highest_filled_state_shares": {"O": 0.94, "Si": 0.0, "Hf": 0.04, "Ho": 0.01, "Lu": 0.02}, "lowest_empty_state_shares": {"O": 0.67, "Si": 0.19, "Hf": 0.02, "Ho": 0.03, "Lu": 0.08}, "threshold_shift_V": -0.363, "largest_force_left_eV_per_angstrom": 0.065, "dopants": {"Ho": {"effective_coordination_number": 4.97, "oxygen_bond_angstrom": 2.213, "share_of_its_oxygens_on_Si": 0.21, "share_of_its_oxygens_on_Hf": 0.68}, "Lu": {"effective_coordination_number": 5.07, "oxygen_bond_angstrom": 2.222, "share_of_its_oxygens_on_Si": 0.35, "share_of_its_oxygens_on_Hf": 0.6}}, "Si_O_Si_bridges": 44, "oxygens_on_one_Si": 8, "O_O_bonds": 0}, "structure_from_the_learned_potentials": {"cell_angstrom": [10.5, 10.5, 29.0], "elements": "O O O O O O Si O Si Si Si O O O O O Si Si Si O O O O O O Si Si Si O O O Si O O O O Si O O O O Si O O O O Si Si O O Si Si O O Si O O O O O Si Si Si Si O O O Si O O O Si O O Hf O O Hf O Hf O O O Hf O Hf O O O O Hf O Hf Hf Hf Hf O O O O O O Hf O O O Hf O Hf O O O O Hf O O Hf Hf O O O Hf O O Hf O Hf O O O Hf Hf O O O Hf Hf O O O O Hf O O O O O O O Ho Lu Ho O O Ho O Lu O Ho Lu O O Lu O", "tags": "10111001101101000101001001100010000101111001000010001111001111100101010121112212222122111221211121121122211112112222121221122112211122122111222111111111111111111111", "positions_angstrom": [[7.841, 2.637, 9.708], [5.072, 6.774, 6.42], [5.83, 5.83, 9.734], [6.175, 1.369, 16.751], [1.603, 8.177, 11.841], [7.881, 7.636, 6.083], [1.552, 8.604, 6.426], [5.925, 8.283, 10.766], [4.254, 5.503, 9.691], [4.148, 9.952, 6.258], [8.344, 0.056, 11.612], [3.524, 6.715, 10.496], [2.979, 3.093, 6.328], [5.986, 2.654, 11.572], [3.766, 5.393, 8.15], [9.77, 1.144, 8.515], [4.413, 2.364, 6.559], [5.815, 8.916, 12.242], [8.202, 1.289, 8.919], [4.033, 4.058, 10.418], [1.189, 4.68, 7.909], [5.832, 3.13, 6.251], [3.711, 0.456, 14.842], [2.469, 7.542, 7.29], [9.342, 5.638, 5.362], [0.832, 9.596, 11.445], [3.453, 0.568, 11.775], [9.357, 4.074, 5.809], [6.7, 7.83, 8.275], [0.802, 9.751, 7.289], [1.11, 6.737, 9.677], [0.252, 5.694, 8.77], [4.373, 0.968, 5.711], [9.897, 6.681, 7.77], [2.63, 5.498, 5.827], [8.081, 6.819, 10.479], [3.447, 0.871, 8.712], [7.981, 4.352, 11.666], [0.791, 9.851, 9.87], [8.348, 1.632, 12.053], [9.693, 6.088, 12.496], [7.42, 2.819, 6.531], [1.883, 1.278, 8.529], [4.468, 4.277, 13.077], [0.444, 3.66, 5.721], [4.423, 2.023, 8.147], [1.805, 4.212, 6.453], [0.62, 0.262, 8.528], [7.194, 9.767, 12.455], [3.784, 10.035, 7.851], [9.432, 7.019, 6.23], [6.34, 7.835, 6.697], [4.495, 9.966, 12.35], [9.819, 4.976, 9.899], [6.676, 7.213, 9.787], [3.587, 2.097, 12.313], [8.34, 2.939, 5.123], [7.462, 1.465, 7.464], [5.304, 7.918, 13.405], [3.767, 0.576, 10.232], [4.562, 3.379, 11.778], [8.961, 5.593, 11.179], [1.975, 6.701, 11.034], [3.541, 6.37, 6.875], [8.438, 3.956, 7.207], [7.963, 0.053, 9.996], [2.795, 9.296, 5.553], [7.567, 2.862, 11.282], [5.598, 9.187, 6.133], [9.815, 9.889, 11.959], [0.24, 7.899, 5.686], [2.635, 0.224, 16.056], [7.738, 3.203, 21.859], [4.34, 4.034, 15.684], [1.785, 6.663, 19.75], [6.492, 5.521, 19.92], [7.738, 10.204, 21.86], [3.9, 1.449, 22.356], [0.501, 2.983, 17.976], [1.234, 6.698, 23.451], [7.782, 1.451, 23.816], [10.266, 6.7, 22.057], [10.266, 3.2, 22.059], [1.901, 2.757, 19.665], [2.529, 4.949, 23.827], [1.235, 3.198, 23.452], [7.995, 10.187, 18.425], [8.308, 3.453, 18.192], [3.572, 1.507, 20.249], [7.782, 4.95, 23.814], [6.489, 3.198, 23.446], [8.91, 4.914, 20.226], [9.152, 4.949, 22.344], [7.138, 3.615, 19.761], [5.102, 6.909, 19.471], [2.917, 10.098, 19.608], [0.088, 1.449, 23.872], [10.351, 6.713, 18.874], [5.704, 3.609, 18.194], [5.342, 1.448, 23.877], [1.185, 0.884, 19.628], [2.251, 6.559, 17.839], [1.235, 10.198, 23.452], [0.088, 4.95, 23.873], [2.488, 6.702, 21.87], [1.315, 8.814, 19.253], [8.367, 6.646, 15.872], [1.12, 4.679, 19.755], [0.083, 2.818, 16.012], [10.264, 10.198, 22.061], [1.657, 1.492, 15.789], [3.174, 0.224, 17.589], [5.013, 10.198, 22.064], [6.489, 6.697, 23.445], [2.529, 1.452, 23.828], [5.342, 8.447, 23.877], [4.891, 1.652, 18.299], [9.152, 1.449, 22.344], [8.988, 1.178, 20.279], [2.487, 3.203, 21.869], [7.739, 6.702, 21.859], [8.235, 6.872, 19.705], [3.637, 8.236, 20.228], [2.53, 8.451, 23.826], [3.901, 8.448, 22.354], [9.173, 8.607, 20.281], [10.018, 10.22, 19.268], [5.342, 4.948, 23.877], [7.781, 8.45, 23.814], [7.041, 5.258, 15.209], [6.87, 10.29, 19.961], [9.953, 4.719, 18.382], [0.088, 8.447, 23.874], [5.013, 3.198, 22.064], [10.172, 9.907, 17.279], [6.489, 10.197, 23.446], [9.152, 8.448, 22.344], [9.846, 4.698, 16.301], [6.628, 8.188, 19.853], [6.284, 1.759, 19.865], [5.013, 6.698, 22.062], [3.9, 4.948, 22.356], [2.487, 10.205, 21.87], [3.674, 5.442, 19.97], [1.301, 3.724, 14.595], [5.027, 10.213, 19.112], [3.168, 2.861, 18.166], [8.804, 2.004, 15.695], [2.94, 6.783, 14.5], [4.99, 5.833, 14.497], [3.211, 8.739, 13.922], [3.742, 4.888, 17.604], [2.073, 9.238, 15.69], [7.648, 8.418, 15.685], [8.046, 10.429, 16.349], [1.834, 5.537, 12.065], [0.827, 8.084, 17.037], [1.946, 0.082, 12.204], [0.855, 5.788, 13.96], [3.182, 2.729, 14.532], [10.283, 7.166, 15.43], [8.187, 6.273, 17.799], [7.069, 3.348, 16.444], [5.056, 6.593, 17.586]]}, "structure_after_r2SCAN": {"cell_angstrom": [10.5, 10.5, 29.0], "elements": "O O O O O O Si O Si Si Si O O O O O Si Si Si O O O O O O Si Si Si O O O Si O O O O Si O O O O Si O O O O Si Si O O Si Si O O Si O O O O O Si Si Si Si O O O Si O O O Si O O Hf O O Hf O Hf O O O Hf O Hf O O O O Hf O Hf Hf Hf Hf O O O O O O Hf O O O Hf O Hf O O O O Hf O O Hf Hf O O O Hf O O Hf O Hf O O O Hf Hf O O O Hf Hf O O O O Hf O O O O O O O Ho Lu Ho O O Ho O Lu O Ho Lu O O Lu O", "tags": "10111001101101000101001001100010000101111001000010001111001111100101010121112212222122111221211121121122211112112222121221122112211122122111222111111111111111111111", "positions_angstrom": [[7.834, 2.642, 9.694], [5.072, 6.774, 6.42], [5.807, 5.861, 9.754], [5.99, 1.595, 16.602], [1.562, 8.189, 11.823], [7.881, 7.636, 6.083], [1.552, 8.604, 6.426], [5.911, 8.333, 10.754], [4.237, 5.522, 9.695], [4.148, 9.952, 6.258], [8.338, 0.077, 11.608], [3.497, 6.727, 10.493], [2.979, 3.093, 6.328], [5.974, 2.679, 11.553], [3.766, 5.393, 8.15], [9.77, 1.144, 8.515], [4.413, 2.364, 6.559], [5.798, 8.968, 12.236], [8.202, 1.289, 8.919], [4.018, 4.058, 10.366], [1.189, 4.68, 7.909], [5.832, 3.13, 6.251], [3.537, 0.668, 14.73], [2.469, 7.542, 7.29], [9.342, 5.638, 5.362], [0.82, 9.612, 11.437], [3.447, 0.621, 11.772], [9.357, 4.074, 5.809], [6.7, 7.83, 8.275], [0.802, 9.751, 7.289], [1.106, 6.748, 9.655], [0.252, 5.694, 8.77], [4.373, 0.968, 5.711], [9.897, 6.681, 7.77], [2.63, 5.498, 5.827], [8.068, 6.838, 10.436], [3.447, 0.871, 8.712], [7.986, 4.37, 11.645], [0.786, 9.853, 9.862], [8.335, 1.654, 12.038], [9.646, 6.194, 12.442], [7.42, 2.819, 6.531], [1.883, 1.278, 8.529], [4.454, 4.362, 12.998], [0.444, 3.66, 5.721], [4.423, 2.023, 8.147], [1.805, 4.212, 6.453], [0.62, 0.262, 8.528], [7.195, 9.788, 12.45], [3.784, 10.035, 7.851], [9.432, 7.019, 6.23], [6.34, 7.835, 6.697], [4.523, 10.065, 12.357], [9.812, 4.982, 9.886], [6.654, 7.241, 9.794], [3.535, 2.17, 12.244], [8.34, 2.939, 5.123], [7.462, 1.465, 7.464], [5.249, 7.977, 13.374], [3.768, 0.573, 10.227], [4.554, 3.418, 11.742], [8.943, 5.622, 11.148], [1.946, 6.71, 11.033], [3.541, 6.37, 6.875], [8.438, 3.956, 7.207], [7.962, 0.057, 9.991], [2.795, 9.296, 5.553], [7.557, 2.885, 11.268], [5.598, 9.187, 6.133], [9.813, 9.926, 11.96], [0.24, 7.899, 5.686], [2.432, 0.429, 15.916], [7.508, 3.459, 21.695], [4.082, 4.247, 15.574], [1.572, 6.899, 19.6], [6.274, 5.772, 19.757], [7.507, 10.46, 21.696], [3.669, 1.706, 22.192], [0.319, 3.227, 17.805], [1.004, 6.955, 23.287], [7.552, 1.708, 23.652], [10.036, 6.957, 21.893], [10.035, 3.456, 21.895], [1.694, 2.999, 19.507], [2.299, 5.205, 23.663], [1.004, 3.455, 23.288], [7.778, 10.448, 18.271], [8.128, 3.647, 18.078], [3.356, 1.754, 20.089], [7.551, 5.207, 23.65], [6.258, 3.454, 23.282], [8.695, 5.167, 20.063], [8.921, 5.206, 22.18], [6.918, 3.859, 19.611], [4.894, 7.162, 19.309], [2.706, 10.348, 19.456], [-0.142, 1.705, 23.708], [10.136, 6.955, 18.7], [5.511, 3.854, 18.024], [5.112, 1.704, 23.713], [0.972, 1.134, 19.446], [2.044, 6.779, 17.688], [1.004, 10.454, 23.288], [-0.143, 5.206, 23.709], [2.258, 6.958, 21.706], [1.1, 9.059, 19.091], [8.186, 6.828, 15.719], [0.905, 4.92, 19.602], [-0.12, 3.011, 15.868], [10.034, 10.455, 21.896], [1.418, 1.649, 15.601], [2.96, 0.495, 17.441], [4.782, 10.455, 21.9], [6.258, 6.954, 23.281], [2.299, 1.708, 23.664], [5.111, 8.704, 23.713], [4.692, 1.901, 18.137], [8.922, 1.706, 22.18], [8.776, 1.43, 20.12], [2.256, 3.46, 21.705], [7.509, 6.959, 21.695], [8.026, 7.117, 19.538], [3.421, 8.482, 20.066], [2.299, 8.707, 23.662], [3.671, 8.705, 22.19], [8.953, 8.862, 20.114], [9.798, 10.477, 19.118], [5.111, 5.205, 23.713], [7.55, 8.706, 23.65], [6.858, 5.431, 15.07], [6.642, 10.529, 19.802], [9.746, 4.947, 18.23], [-0.143, 8.704, 23.71], [4.782, 3.455, 21.9], [9.95, 10.144, 17.116], [6.258, 10.454, 23.282], [8.922, 8.705, 22.18], [9.588, 4.874, 16.134], [6.422, 8.431, 19.669], [6.065, 2.003, 19.708], [4.783, 6.954, 21.898], [3.669, 5.205, 22.192], [2.256, 10.461, 21.706], [3.463, 5.693, 19.81], [1.128, 3.925, 14.494], [4.806, 10.456, 18.95], [2.974, 3.119, 18.03], [8.615, 2.175, 15.554], [2.801, 6.923, 14.404], [4.837, 5.942, 14.413], [3.158, 8.87, 13.911], [3.548, 5.131, 17.482], [1.922, 9.416, 15.584], [7.491, 8.613, 15.555], [7.852, 10.632, 16.213], [1.768, 5.537, 12.043], [0.604, 8.307, 16.925], [1.948, 0.094, 12.182], [0.755, 5.97, 13.926], [2.988, 2.918, 14.414], [10.119, 7.333, 15.318], [7.975, 6.467, 17.638], [6.938, 3.543, 16.312], [4.858, 6.828, 17.424]]}, "notes_on_the_results": {"known_limit": "Where our DFT code holds a lanthanide's 4f shell in the core, it uses pslibrary's PAW files with an added f projector. That projector was set by agreement with VASP, so a repeat in VASP isn't wholly independent. "}, "run_times": ["melt and quench of 2 cells with the learned potential PET-MAD, 64 runs (164 atoms): 3,390 to 8,119 s each on 4 vCPUs (AMD EPYC).", "r²SCAN relaxation in our DFT code, 128 runs (164 atoms): 139 to 1,400 s each on 16 vCPUs (AMD EPYC, Intel Xeon).", "HSE06 single point in our DFT code, 4 runs (164 atoms): 642 to 1,086 s each on 16 vCPUs (AMD EPYC, Intel Xeon)."]}